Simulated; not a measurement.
{"formula": "MoSi2", "space_group": "I4/mmm", "property": "the elastic constants, and the bulk, shear and Young's moduli", "method": {"name": "small strains, starting from the crystal as relaxed in RPBE", "program": "our DFT code", "run_in": "RPBE", "as_run": ["Our DFT code strained the relaxed crystal, in RPBE."], "in_general": "The cell is strained slightly along each independent direction, its atoms are relaxed, and the elastic constants are read from the stresses, in the ground state's own method and magnetic order. The moduli are Hill's means for a dense polycrystal at 0 K. They say how a perfect crystal gives at first, and nothing of when it yields or breaks. Our DFT code, VASP or ABINIT gives the forces and stresses, and our own scripts fit the constants to them. Outside our DFT code they also relax the atoms, and they correct VASP's stress for its cutoff."}, "notes": ["Our DFT code strained the relaxed crystal, in RPBE."], "structure": {"cell": {"a": 3.231, "c": 7.904}, "sites": [["Mo", "2a", 0, 0, 0], ["Si", "4e", 0, 0, 0.3351]], "relaxed_in": "RPBE", "starting_structure": "a measured one from the Crystallography Open Database"}, "values": {"bulk_modulus_in_GPa": 199, "shear_modulus_in_GPa": 176, "Young's_modulus_in_GPa": 408}, "notes_on_the_results": {"notes": ["Elastic constants in GPa (atoms relaxed under strains of about 2%, x along a and y in the plane of a and b): C₁₁ = 383, C₁₂ = 107, C₁₃ = 84.9, C₃₃ = 481, C₄₄ = 190, C₆₆ = 183.", "A polycrystal, by Hill's mean: bulk modulus 199 GPa, shear modulus 176 GPa, Young's modulus 408 GPa, Poisson's ratio 0.16."]}, "run_times": {"this_calculation": ["Our DFT code, RPBE relaxation in a fixed cell for the elastic constants, 4 runs (3 atoms, 23×23×23 k-mesh, 3 steps): 7 to 23 s each on 16 vCPUs (AMD EPYC), summing to 51 s."]}}